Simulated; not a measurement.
{"formula": "Ca2Ag4ZnAl3", "space_group": "P-4m2", "property": "electric field gradients and quadrupole couplings", "method": {"name": "r²SCAN", "program": "dft", "known_error": "In our tests on 74 crystals, 83 quadrupole couplings of various elements lay typically 10% from the measured ones, and within 25% four times in five, though small ones can be far off."}, "notes": ["The gradients are for atoms at rest. Vzz is the tensor's principal value of largest size. A coupling is the size of eQVzz/h, for the isotope's tabulated quadrupole moment Q (Stone, IAEA, INDC(NDS)-0833, 2021). A site's number counts its element's sites in the structure's order."], "caution": "Some of these results are doubtful; see the notes after them.", "structure": {"cell": {"a": 4.366, "c": 10.831}, "sites": [["Ca", "2g", 0, 0.5, 0.2506], ["Ag", "1a", 0, 0, 0], ["Ag", "1b", 0.5, 0.5, 0], ["Ag", "2g", 0, 0.5, 0.6344], ["Zn", "1c", 0.5, 0.5, 0.5], ["Al", "1d", 0, 0, 0.5], ["Al", "2g", 0, 0.5, 0.8685]], "relaxed_in": "r²SCAN", "starting_structure": "a calculated one from the Alexandria database"}, "values": {"sites": {"Ca": {"Vzz_1e21_V_per_m2": 0.84, "asymmetry": 0.27, "isotope": "43Ca", "quadrupole_coupling_size_MHz": 0.833, "highest_NQR_line_MHz": 0.177}, "Ag1": {"Vzz_1e21_V_per_m2": 0.22, "asymmetry": 0.0}, "Ag2": {"Vzz_1e21_V_per_m2": 0.99, "asymmetry": 0.0}, "Ag3": {"Vzz_1e21_V_per_m2": 2.71, "asymmetry": 0.15}, "Zn": {"Vzz_1e21_V_per_m2": 1.59, "asymmetry": 0.0, "isotope": "67Zn", "quadrupole_coupling_size_MHz": 4.7, "highest_NQR_line_MHz": 1.41}, "Al1": {"Vzz_1e21_V_per_m2": -0.79, "asymmetry": 0.0, "Vzz_axis": "along c", "isotope": "27Al", "quadrupole_coupling_size_MHz": 2.81, "highest_NQR_line_MHz": 0.843}, "Al2": {"Vzz_1e21_V_per_m2": -0.22, "asymmetry": 0.5, "Vzz_axis": "along c (towards a neighbouring Ag)", "isotope": "27Al", "quadrupole_coupling_size_MHz": 0.773, "highest_NQR_line_MHz": 0.222}}}, "ground_state": {"method": "r²SCAN", "program": "dft", "energy_above_hull_meV_per_atom": 73, "magnetic_order": "none"}, "notes_on_the_results": {"notes": ["At Al2, a coarser mesh of k-points changes the gradient by 13%.", "By Löwdin's projections, Al1's p orbital along the axis of Vzz holds 0.94 electrons, and the two across it 0.96 each on average; Al2's p orbital along the axis of Vzz holds 0.87 electrons, and the two across it 0.91 each on average. These counts move charge from anions to cations, so they compare only between sites with like neighbours, and to about 0.03 electron. In our tests an imbalance of under 0.2 electron followed the gradient poorly.", "At Ca, Ag1, Ag2, Ag3 and Zn, a coarser mesh of k-points may change the gradient by up to a quarter, or by 0.04 × 10²¹ V/m² where it is small."]}, "run_times": {"this_property": ["r²SCAN single point with electric field gradients, 2 runs (10 atoms): 18 s (968 k-points) and 46 s (1,960 k-points) on 16 vCPUs (Intel Xeon).", "r²SCAN single point (10 atoms, 432 k-points): 20 s on 4 vCPUs (AMD EPYC).", "Together these used 18 vCPU-minutes."]}}